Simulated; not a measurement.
{"formula": "Sc2HfGaC", "space_group": "P4/mmm", "property": "Bader charges", "method": {"name": "r²SCAN, with Bader's analysis of the density", "program": "our DFT code", "known_error": "In our tests on over 100 crystals, our DFT code's and VASP's mean charges of an element differed by 0.01 e in the median, and by about 0.3 e at most, in perchlorates, where our DFT code's match a calculation with all the electrons."}, "notes": ["A Bader charge is not an oxidation state: in a salt it's usually smaller, and in an alloy it also counts how the atoms share the space.", "Our own script averages the atoms' charges, and gives any maximum of the density on a bond between two like atoms of a non-metal or metalloid to those atoms.", "Electrons between the atoms, as in an electride, count as an atom's unless the density has a maximum there.", "The values leave out spin–orbit coupling."], "structure": {"cell": {"a": 4.435, "c": 4.457}, "sites": [["Sc", "2e", 0, 0.5, 0.5], ["Hf", "1a", 0, 0, 0], ["Ga", "1c", 0.5, 0.5, 0], ["C", "1b", 0, 0, 0.5]], "relaxed_in": "r²SCAN", "starting_structure": "a calculated one from the Alexandria database"}, "values": {"mean_charges_e": {"Sc": 1.52, "Hf": 1.37, "Ga": -2.03, "C": -2.39}, "mean_basin_volumes_Å3": {"Sc": 11.4, "Hf": 16.9, "Ga": 32.2, "C": 15.8}}, "ground_state": {"method": "r²SCAN", "program": "our DFT code", "energy_above_hull_meV_per_atom": 65, "magnetic_order": "none"}, "run_times": {"this_property": ["Our DFT code, r²SCAN single point with Bader charges (5 atoms, 972 k-points): 21 s on 4 vCPUs (AMD EPYC)."]}}